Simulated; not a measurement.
{"material": "amorphous LuTbO₃ on GaN", "family": "amorphous insulators on GaN and silicon carbide", "design": {"channel": "GaN", "host": "Tb", "guest": "Lu", "share": 0.5, "nitrogen": 0}, "what": "one cell of amorphous LuTbO₃", "formula": "Lu20Tb20O60", "method": "Quenched from the melt with the learned potential PET-MAD, which also gave the vibrations, and relaxed with its cell in r²SCAN (our DFT code). The gap with vibrations is from one snapshot, so its difference from the gap at rest is noisy. A gap is at Γ. It passes over one filled level for every 20 anions, and up to as many empty ones that are spread over fewer than ten atoms. The optical permittivity is from r²SCAN in VASP.", "check_against_measurements": {"summary": "Barriers for holes were compared with 18 photoemission values from three groups, mostly of simple oxides on GaN. A change of insulator within one group's values was 0.63 eV off, against 1.03 eV for predicting no change, but among the metal oxides alone it was hardly better than predicting no change. Barriers for electrons failed the same check (1.6 eV off, no better than no change), and oxynitrides, the interface's own dipole and the other properties are unchecked.", "properties": {"barrier for holes": {"bar": "missed, with an error in a change of 0.63 eV, where 0.5 was allowed and predicting no change gives 1.03", "least_change_taken_as_resolved": "0.65 eV"}}, "failed": {"barrier for electrons": "an error in a change of 1.63 eV, against a bar of 0.50 and 1.60 for predicting no change"}}, "known_limit": "Against 12 measured cases on GaN and SiC, ten of this method's conduction edges were within about 0.8 eV, as often high as low. MgO's was about 3 eV too low, and that of an oxide of Al and Ti 1.5 eV too high. So a change in the barrier for electrons between insulators was no better than predicting none. Where our DFT code holds a lanthanide's 4f shell in the core, it uses pslibrary's PAW files with an added f projector. That projector was set by agreement with VASP, so a repeat in VASP isn't wholly independent.", "caveats": ["The learned potential treated Tb as Y. DFT has Tb with its 4f shell in the core, so the edges leave out any 4f levels.", "By our own rule, a cell is partly crystallised if its cations' strongest Bragg peak is over half a perfect crystal's. Glassy ones have 0.15 to 0.4 of it, and some lie between.", "The hybrid's gaps of these glasses can miss those of real films by about 2 eV either way. Silica's is 9.9 eV against a measured 8.9 (Afanas'ev and Stesmans, 2000), and MgO's barriers on GaN are 2.3 eV for holes and 0.1 for electrons, against a measured 1.2 and 2.8 (Supardan and colleagues, 2019)."], "quench_ps": 14.1, "partly_crystallised": false, "density_g_cm3": 8.737, "optical_permittivity_zz": 3.844, "gap_ev": {"r2scan": 4.095, "hse06": 5.159, "dielectric_dependent_pbe0": 5.984, "dielectric_dependent_pbe0_with_vibrations": 5.739}, "cations": {"Lu": {"anions_around": 5.95, "median_bond_angstrom": 2.227}, "Tb": {"anions_around": 6.15, "median_bond_angstrom": 2.299}}, "largest_force_left_ev_angstrom": 0.025, "structure_from_learned_potential": {"lattice_angstrom": [[11.337, 0.0, 0.0], [0.0, 11.337, 0.0], [0.0, 0.0, 11.337]], "sites_fractional": [["O", 0.2784, 0.087, 0.4688], ["Lu", 0.4196, 0.2447, 0.6499], ["Lu", 0.6021, 0.9282, 0.9239], ["O", 0.0592, 0.5101, 0.9674], ["Lu", 0.5682, 0.7856, 0.6101], ["O", 0.514, 0.1625, 0.4058], ["Tb", 0.6307, 0.6201, 0.0635], ["Lu", 0.3144, 0.7931, 0.0372], ["O", 0.6234, 0.261, 0.6197], ["Tb", 0.6569, 0.2834, 0.4197], ["Tb", 0.7995, 0.8709, 0.4725], ["O", 0.4927, 0.2096, 0.0523], ["O", 0.0895, 0.0965, 0.3285], ["O", 0.7065, 0.0528, 0.8289], ["O", 0.9707, 0.8163, 0.1482], ["Lu", 0.2517, 0.9837, 0.2957], ["O", 0.3187, 0.5785, 0.6337], ["O", 0.8119, 0.4955, 0.7041], ["Lu", 0.9611, 0.6506, 0.0473], ["O", 0.466, 0.3611, 0.7858], ["O", 0.8898, 0.4767, 0.4513], ["Lu", 0.5321, 0.1043, 0.2206], ["O", 0.8306, 0.2096, 0.4668], ["O", 0.4393, 0.9408, 0.3217], ["O", 0.6401, 0.9582, 0.5616], ["O", 0.5949, 0.547, 0.8847], ["O", 0.9634, 0.5807, 0.2244], ["O", 0.7408, 0.3256, 0.9344], ["O", 0.8979, 0.0557, 0.0931], ["Tb", 0.7498, 0.1031, 0.6486], ["Tb", 0.3208, 0.9316, 0.77], ["Tb", 0.7687, 0.5848, 0.3311], ["O", 0.8367, 0.7627, 0.6678], ["O", 0.0486, 0.4794, 0.7087], ["O", 0.4164, 0.942, 0.9529], ["O", 0.096, 0.3208, 0.4739], ["Tb", 0.1213, 0.1643, 0.8164], ["O", 0.7215, 0.4926, 0.1673], ["Lu", 0.2558, 0.2482, 0.3646], ["Tb", 0.5258, 0.7749, 0.2974], ["O", 0.2057, 0.0261, 0.9083], ["O", 0.3305, 0.1411, 0.2223], ["O", 0.6201, 0.4677, 0.4024], ["Tb", 0.9486, 0.6211, 0.5812], ["Lu", 0.3932, 0.3668, 0.9573], ["O", 0.6133, 0.973, 0.1137], ["Tb", 0.8412, 0.1519, 0.9284], ["Tb", 0.0506, 0.9445, 0.021], ["Lu", 0.6417, 0.3414, 0.0981], ["O", 0.3943, 0.6424, 0.3771], ["Tb", 0.2036, 0.4249, 0.6009], ["Tb", 0.9027, 0.1469, 0.2745], ["O", 0.0439, 0.7697, 0.9112], ["Lu", 0.0591, 0.7298, 0.2967], ["O", 0.3642, 0.3614, 0.4941], ["O", 0.6893, 0.2209, 0.2331], ["Tb", 0.7332, 0.6699, 0.8065], ["Tb", 0.4351, 0.612, 0.7952], ["O", 0.9183, 0.9886, 0.5821], ["O", 0.8318, 0.5761, 0.9408], ["O", 0.7272, 0.7906, 0.9725], ["O", 0.2245, 0.9385, 0.1192], ["Tb", 0.3386, 0.5548, 0.2065], ["Lu", 0.4548, 0.0144, 0.5039], ["O", 0.4559, 0.7065, 0.1247], ["O", 0.6965, 0.7301, 0.2155], ["Lu", 0.3298, 0.0942, 0.0345], ["O", 0.3908, 0.8372, 0.5849], ["Lu", 0.0967, 0.0207, 0.5063], ["Lu", 0.4752, 0.5234, 0.4995], ["Tb", 0.9212, 0.3358, 0.5758], ["Lu", 0.9183, 0.4277, 0.8572], ["Lu", 0.0397, 0.4447, 0.3296], ["Lu", 0.2422, 0.7208, 0.5277], ["O", 0.558, 0.7872, 0.7961], ["O", 0.4315, 0.0662, 0.6876], ["O", 0.1253, 0.5918, 0.441], ["O", 0.3004, 0.521, 0.9066], ["Lu", 0.1516, 0.6222, 0.8307], ["O", 0.6459, 0.735, 0.4455], ["O", 0.2424, 0.255, 0.9803], ["Tb", 0.9912, 0.878, 0.737], ["O", 0.1556, 0.8596, 0.415], ["O", 0.8694, 0.2433, 0.7351], ["O", 0.9842, 0.3114, 0.2064], ["O", 0.5673, 0.5945, 0.6468], ["Lu", 0.1046, 0.3535, 0.0689], ["O", 0.9077, 0.7237, 0.4173], ["O", 0.8098, 0.9776, 0.3199], ["O", 0.1009, 0.725, 0.6615], ["O", 0.1501, 0.9875, 0.6824], ["Tb", 0.7841, 0.8926, 0.1507], ["O", 0.2155, 0.4019, 0.2375], ["O", 0.4808, 0.4575, 0.1013], ["Tb", 0.6561, 0.3897, 0.7676], ["O", 0.2961, 0.7501, 0.8521], ["O", 0.2041, 0.683, 0.1589], ["O", 0.9719, 0.025, 0.8589], ["O", 0.2366, 0.2676, 0.701], ["O", 0.0023, 0.2713, 0.9339]]}, "structure_after_r2scan": {"lattice_angstrom": [[11.218, -0.18, 0.312], [-0.18, 11.386, 0.151], [0.312, 0.151, 11.379]], "sites_fractional": [["O", 0.2639, 0.0909, 0.4534], ["Lu", 0.4096, 0.2605, 0.6678], ["Lu", 0.5972, 0.9134, 0.9263], ["O", 0.0616, 0.507, 0.9692], ["Lu", 0.5517, 0.7923, 0.6296], ["O", 0.4945, 0.1805, 0.3944], ["Tb", 0.6138, 0.6308, 0.0711], ["Lu", 0.3101, 0.7786, 0.0308], ["O", 0.6173, 0.2556, 0.628], ["Tb", 0.6513, 0.2895, 0.4262], ["Tb", 0.7838, 0.8607, 0.4707], ["O", 0.5273, 0.2262, 0.0521], ["O", 0.0625, 0.052, 0.3151], ["O", 0.7, 0.0431, 0.8294], ["O", 0.9607, 0.805, 0.1461], ["Lu", 0.2495, 0.9861, 0.2844], ["O", 0.3215, 0.5851, 0.6406], ["O", 0.8101, 0.4741, 0.6958], ["Lu", 0.9378, 0.6403, 0.0464], ["O", 0.4498, 0.3761, 0.8056], ["O", 0.8913, 0.4682, 0.4452], ["Lu", 0.5437, 0.1102, 0.2129], ["O", 0.8206, 0.2027, 0.4694], ["O", 0.4387, 0.9527, 0.3252], ["O", 0.6237, 0.959, 0.5666], ["O", 0.6039, 0.5236, 0.9075], ["O", 0.9794, 0.5743, 0.2246], ["O", 0.761, 0.3299, 0.9267], ["O", 0.8924, 0.0547, 0.0969], ["Tb", 0.7451, 0.0959, 0.6446], ["Tb", 0.2963, 0.9307, 0.7694], ["Tb", 0.7888, 0.5805, 0.3148], ["O", 0.8135, 0.759, 0.654], ["O", 0.0479, 0.4749, 0.6938], ["O", 0.4105, 0.9416, 0.9339], ["O", 0.1015, 0.3134, 0.4698], ["Tb", 0.0974, 0.158, 0.7883], ["O", 0.7747, 0.5277, 0.1163], ["Lu", 0.309, 0.255, 0.3625], ["Tb", 0.5171, 0.7847, 0.3078], ["O", 0.1996, 0.0487, 0.9017], ["O", 0.3435, 0.1412, 0.2097], ["O", 0.6328, 0.4736, 0.393], ["Tb", 0.9402, 0.6125, 0.5777], ["Lu", 0.4208, 0.3759, 0.9964], ["O", 0.6126, 0.975, 0.1017], ["Tb", 0.8328, 0.1437, 0.9317], ["Tb", 0.0509, 0.949, 0.0226], ["Lu", 0.6748, 0.3597, 0.1005], ["O", 0.388, 0.6461, 0.3852], ["Tb", 0.2065, 0.4343, 0.5824], ["Tb", 0.8942, 0.1404, 0.2768], ["O", 0.0572, 0.7887, 0.9144], ["Lu", 0.0604, 0.7315, 0.291], ["O", 0.3894, 0.3724, 0.5038], ["O", 0.701, 0.2337, 0.2368], ["Tb", 0.7283, 0.6545, 0.801], ["Tb", 0.4263, 0.5923, 0.8106], ["O", 0.9028, 0.9791, 0.5762], ["O", 0.9073, 0.6146, 0.857], ["O", 0.7328, 0.774, 0.9733], ["O", 0.2303, 0.9392, 0.1084], ["Tb", 0.3403, 0.5591, 0.2079], ["Lu", 0.4401, 0.0232, 0.5041], ["O", 0.4566, 0.73, 0.1325], ["O", 0.6885, 0.7257, 0.2284], ["Lu", 0.3343, 0.0951, 0.0209], ["O", 0.3796, 0.8474, 0.5894], ["Lu", 0.0865, 0.0079, 0.497], ["Lu", 0.4995, 0.5461, 0.5027], ["Tb", 0.9248, 0.3266, 0.5697], ["Lu", 0.9299, 0.4215, 0.8462], ["Lu", 0.0534, 0.4347, 0.3266], ["Lu", 0.2437, 0.7196, 0.5227], ["O", 0.551, 0.7639, 0.8156], ["O", 0.4031, 0.0775, 0.6822], ["O", 0.124, 0.5863, 0.4468], ["O", 0.3476, 0.5506, 0.9986], ["Lu", 0.1202, 0.6396, 0.8206], ["O", 0.6138, 0.7272, 0.4664], ["O", 0.2666, 0.2688, 0.9999], ["Tb", 0.9657, 0.8711, 0.7413], ["O", 0.161, 0.8523, 0.4133], ["O", 0.8911, 0.2182, 0.7321], ["O", 0.9882, 0.3062, 0.2084], ["O", 0.576, 0.5828, 0.668], ["Lu", 0.1089, 0.349, 0.0609], ["O", 0.8972, 0.7183, 0.4117], ["O", 0.7655, 0.9756, 0.3179], ["O", 0.0859, 0.7303, 0.6565], ["O", 0.1284, 0.9869, 0.6797], ["Tb", 0.779, 0.8896, 0.1504], ["O", 0.2322, 0.396, 0.2449], ["O", 0.5158, 0.4604, 0.1461], ["Tb", 0.6513, 0.3818, 0.7738], ["O", 0.2878, 0.7354, 0.845], ["O", 0.2091, 0.6923, 0.175], ["O", 0.9575, 0.0134, 0.8649], ["O", 0.2254, 0.2816, 0.6973], ["O", 0.0083, 0.2644, 0.9319]]}, "run_times": ["r²SCAN and HSE06 on the channel's crystal in our DFT code (4 atoms): 11 s on 16 vCPUs (Intel Xeon).", "melt, quench and vibrations of the glass with PET-MAD, 6 runs (100 atoms): 1,041 to 2,554 s each on 4 vCPUs (AMD EPYC).", "r²SCAN relaxation of the glass in our DFT code, 6 runs (100 atoms): 253 to 709 s each on 16 vCPUs (Intel Xeon).", "levels of the glass in our DFT code, once with HSE06 and twice with dielectric-dependent PBE0, 6 runs (100 atoms): 587 to 785 s each on 16 vCPUs (Intel Xeon).", "melt and quench of the insulator on the channel with PET-MAD, 10 runs (282 atoms): 692 to 1,531 s each on 16 vCPUs (AMD EPYC, Intel Xeon).", "r²SCAN relaxation of the stack in our DFT code, 10 runs (372 atoms): 395 to 1,055 s each on 16 vCPUs (Intel Xeon)."]}